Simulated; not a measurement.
{"formula": "NaMgAlH6", "space_group": "P4_2nm", "property": "effective masses", "method": {"name": "r²SCAN without spin–orbit coupling or phonons, as the bare bands' conductivity masses, averaged over each edge's carriers at 300 K", "program": "The DFT code and BoltzTraP2 26.3.1", "known_error": "In our tests against HSE06 with spin–orbit coupling, r²SCAN's mean masses were 8% off for the electrons of 12 semiconductors and 13% off for the holes of nine, which were mostly too light."}, "notes": ["A carrier's mass is the harmonic mean over directions.", "The distance to the next band is the least at one k-point, among the states within 0.1 eV of the edge.", "Coordinates of k are in the reciprocal axes of the conventional cell.", "The remaining notes are on the crystal's structure and ground state.", "The gap in r²SCAN is typically 20 to 30% too narrow, by our tests."], "values": {"electron_mass_mₑ": 0.41, "electron_masses_by_direction_mₑ": {"in the ab plane": 0.41, "along c": 0.4}, "electron_density_of_states_mass_mₑ": 0.4, "effective_density_of_conduction_states_at_300_K_per_cm3": 6.4e+18, "conduction_bottom_at": "Γ", "distance_to_the_next_conduction_band_eV": 1.23, "hole_mass_mₑ": 2.2, "hole_masses_by_direction_mₑ": {"in the ab plane": 1.5, "along c": 27}, "hole_density_of_states_mass_mₑ": 7.4, "effective_density_of_valence_states_at_300_K_per_cm3": 5e+20, "valence_top_at": "near k = (0.12, 0.12, 0.43)", "distance_to_the_next_valence_band_eV": 0.0}, "structure": {"cell": {"a": 4.514, "c": 8.9}, "sites": [["Na", "2a", 0, 0, 0], ["Mg", "2a", 0, 0, 0.3329], ["Al", "2a", 0, 0, 0.6656], ["H", "4c", 0.1744, 0.1744, 0.5148], ["H", "4c", 0.1985, 0.1985, 0.803], ["H", "4c", 0.2281, 0.2281, 0.1806]], "relaxed_in": "r²SCAN", "starting_structure": "a calculated one from the Alexandria database"}, "ground_state": {"method": "r²SCAN", "program": "dft", "energy_above_hull_meV_per_atom": 39, "magnetic_order": "none"}, "run_times": {"this_property": ["r²SCAN single point with band energies, 3 runs (18 atoms, 75 k-points): from 12 s (bands at 1 k-point) to 21 s (bands at 40 k-points) on 4 vCPUs (Intel Xeon), summing to 51 s.", "r²SCAN single point with band energies, 4 runs (18 atoms, 75 k-points): from 8 s (bands at 147 k-points) to 14 s (bands at 320 k-points) on 16 vCPUs (Intel Xeon), summing to 47 s.", "BoltzTraP2, band interpolation and Boltzmann transport (18 atoms, 5 bands, 427 irreducible k-points): 19 s on 4 vCPUs (AMD EPYC).", "Together these used 17 vCPU-minutes."]}}